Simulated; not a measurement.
{"formula": "Mo2Ir3Zn", "space_group": "P4/mmm", "property": "Mössbauer parameters", "of": {"nucleus": "193Ir"}, "method": {"name": "r²SCAN", "program": "dft", "known_error": "These runs use's own PAW data, which differ from the ground state's."}, "notes": ["Spin–orbit coupling is left out, which can move the gradients at and beside Ir. In our tests it moved some heavy elements' by next to nothing, and Bi's in Bi₂Se₃ by over half."], "values": {"sites": {"Ir1": {"isomer_shift_mm_per_s": 0.96, "quadrupole_splitting_mm_per_s": 0.21, "Vzz_1e21_V_per_m2": 1.35, "asymmetry": 0, "Vzz_axis": "along c"}, "Ir2": {"isomer_shift_mm_per_s": 0.5, "quadrupole_splitting_mm_per_s": 2.42, "Vzz_1e21_V_per_m2": 15.7, "asymmetry": 0, "Vzz_axis": "along c"}}, "mean_isomer_shift_mm_per_s": 0.66}, "structure": {"cell": {"a": 2.795, "c": 11.06}, "sites": [["Mo", "2g", 0, 0, 0.175], ["Ir", "1c", 0.5, 0.5, 0], ["Ir", "2h", 0.5, 0.5, 0.3387], ["Zn", "1b", 0, 0, 0.5]], "relaxed_in": "r²SCAN", "starting_structure": "a calculated one from the Alexandria database"}, "ground_state": {"method": "r²SCAN", "program": "dft", "energy_above_hull_meV_per_atom": 13, "magnetic_order": "none"}, "notes_on_the_results": {"notes": ["The parameters are for atoms at rest. Velocities are for the γ ray of 73 keV. The splitting has the sign of eQVzz, for the ground level's tabulated quadrupole moment Q of +751 mb (Stone, IAEA, INDC(NDS)-0833, 2021). A site's number counts its element's sites in the structure's order.", "By Löwdin's projections in the DFT code, Ir1's d orbitals hold 7.87 electrons, and dxy + dx²−y² − (dxz + dyz)/2 − dz² is −0.01, with z along the axis of Vzz; Ir2's d orbitals hold 8.08 electrons, and dxy + dx²−y² − (dxz + dyz)/2 − dz² is −0.03, with z along the axis of Vzz. These counts move charge from anions to cations, so they compare only between sites with like neighbours, and to about 0.03 electron. A positive imbalance makes Vzz more positive, but uneven p orbitals, which aren't counted, often outweigh it.", "The isomer shift is against Ir metal, from the density at the nucleus by a straight line that is fitted to the measured shifts of 7 sites. So few sites make the known error itself unsure, and five of them are complex ions, which we calculated in salts of our own choice."]}, "run_times": {"this_property": ["r²SCAN single point with electric field gradients (6 atoms, 4,410 k-points): 71 s on 4 vCPUs (Intel Xeon).", "r²SCAN single point with electric field gradients on a coarser k-mesh as a check (6 atoms, 2,048 k-points): 58 s on 4 vCPUs (Intel Xeon).", "r²SCAN single point (6 atoms, 972 k-points): 18 s on 4 vCPUs (AMD EPYC).", "Together these used 9.8 vCPU-minutes."]}}